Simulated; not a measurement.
{"formula": "Y3Ga3Al", "space_group": "C2/m", "property": "plasma frequency and Fermi velocity", "method": {"name": "r²SCAN", "program": "The DFT code and BoltzTraP2 26.3.1", "known_error": "In our tests on 28 metals, its plasma frequencies missed the measured ones by 13% in the median and were mostly too high, most of all in the magnets Fe and FeSn, at 1.7 and 2.6 times the measured."}, "notes": ["BoltzTraP2 interpolated the bands from 1504 irreducible k-points. The sums over the Fermi surface are at 300 K, without spin–orbit coupling. The plasma frequency is Drude's, unscreened. All electrons are taken to have one mean free path λ, which isn't calculated. Correlations that make electrons heavier are left out.", "These are the figures of the magnetic order that is given, and can change much with that order.", "The remaining notes are on the crystal's structure and ground state.", "r²SCAN can give a metal moments that are too large, or that the real one lacks, and can choose the wrong order."], "caution": "The crystal's structure or ground state is in some doubt; see the notes after the results.", "values": {"plasma_frequency_eV": 2.21, "rms_fermi_velocity_1e5_m_per_s": 3.29, "resistivity_times_mean_free_path_1e-16_ohm_m2": 35.9, "lowest_plasma_frequency_eV": 1.99, "highest_plasma_frequency_eV": 2.33, "resistivity_times_mean_free_path_along_best_axis_1e-16_ohm_m2": 32.2, "resistivity_times_mean_free_path_along_worst_axis_1e-16_ohm_m2": 44.5, "spin_polarisation_of_current_percent": 33}, "structure": {"cell": {"a": 10.888, "b": 4.324, "c": 14.156, "beta": 110.13}, "sites": [["Y", "4i", 0.0211, 0, 0.376], ["Y", "4i", 0.1046, 0, 0.9227], ["Y", "4i", 0.2406, 0, 0.224], ["Ga", "4i", 0.3717, 0, 0.4561], ["Ga", "4i", 0.3914, 0, 0.9254], ["Ga", "4i", 0.4678, 0, 0.7707], ["Al", "4i", 0.2617, 0, 0.6045]], "relaxed_in": "r²SCAN", "starting_structure": "a calculated one from the Alexandria database"}, "ground_state": {"method": "r²SCAN", "program": "dft", "energy_above_hull_meV_per_atom": 7, "magnetic_order": "ferromagnetic", "kind_of_order_is_decided_in_this_method": false}, "notes_on_the_results": {"notes": ["The plasma frequency is 2.33 eV along b, 2.28 at 8° from c and 1.99 at 8° from the normal to the bc plane, with a root mean square of 2.21.", "The resistivity times λ is 32.2 × 10⁻¹⁶ Ω m² along b, 33.2 at 9° from c and 44.5 at 9° from the normal to the bc plane, with a harmonic mean of 35.9.", "The mean plasma frequency is 1.80 eV for the majority spin and 1.28 eV for the minority spin, which add in squares. In these sums the two spins have 0.24 and 0.14 states per eV and atom, with root-mean-square velocities of 3.37 and 3.15 × 10⁵ m/s. With one relaxation time, the current's spin polarisation is 33%, in favour of the majority spin.", "The remaining notes are on the crystal's structure and ground state.", "The magnetic order is undecided, since the lowest states are too close to rank with confidence."]}, "run_times": {"this_property": ["r²SCAN single point with band energies, 8 runs (14 atoms, 384 k-points, spin-polarised): from 52 s (bands at 82 k-points) to 1.7 min (bands at 752 k-points) on 16 vCPUs (AMD EPYC), summing to 11 min.", "BoltzTraP2, band interpolation and Boltzmann transport, 4 runs (14 atoms, 17 bands): from 4 s (216 irreducible k-points) to 13 s (1,504 irreducible k-points) on 4 vCPUs (AMD EPYC), summing to 27 s.", "Together these used 3.0 vCPU-hours."]}}